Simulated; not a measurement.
{"formula": "Nb3Te2Se4", "space_group": "P3m1", "property": "orbital make-up of the electronic states", "method": {"name": "r²SCAN+rVV10, with Löwdin's projections of the states", "program": "our DFT code", "known_error": "In our tests on 61 crystals, our DFT code and VASP agreed within 0.05 eV on a centre and 1 point on a share nine times in ten, but another choice of orbitals often changes a share by 10 to 60% of itself, and typically moves a centre by 0.1 eV, or by 0.3 for an early metal's d and 0.7 for a metal's p."}, "notes": ["Our DFT code projects the states on free atoms' orbitals, made orthogonal by Löwdin's method, and our own script averages over energy, so counts and shares are approximate.", "A shell's centre is the mean energy of the middle 80% of its filled states, over all its element's atoms, and its marks are the means around their 10% and 90% points. Its count includes its share of the bonds, so a formally empty shell has one too.", "Energies are from the Fermi level, and states are counted down to −17 eV. A shell may have gaps between its marks, so its centre is a mean and needn't be a level. Weight in a distant band can pull a mark far out, and the centre too.", "Densities of states are of both spins, and are converged to about 5%, except beside narrow peaks and in dips. Those at the Fermi level are averaged over about 0.1 eV, so beside a steep edge they take in its tail.", "The rest of the states lies in shells that aren't named, such as most elements' outer s, or in no orbital, as between the atoms. Most metals' empty p shells aren't projected on, so their neighbours' counts and shares take in part of that weight.", "These states are calculated without spin–orbit coupling, which would split Se 4p and Te 5p.", "The remaining notes are on the crystal's structure and ground state.", "r²SCAN+rVV10 can give a metal moments that are too large, or that the real one lacks, and can choose the wrong order."], "caution": "The crystal's structure or ground state is in some doubt; see the notes after the results.", "structure": {"cell": {"a": 3.537, "c": 20.664}, "sites": [["Nb", "1a", 0, 0, 0], ["Nb", "1a", 0, 0, 0.3591], ["Nb", "1b", "1/3", "2/3", 0.6706], ["Te", "1b", "1/3", "2/3", 0.0915], ["Te", "1b", "1/3", "2/3", 0.9087], ["Se", "1a", 0, 0, 0.591], ["Se", "1a", 0, 0, 0.7504], ["Se", "1b", "1/3", "2/3", 0.2792], ["Se", "1b", "1/3", "2/3", 0.4388]], "relaxed_in": "r²SCAN+rVV10", "starting_structure": "a calculated one from the Alexandria database"}, "values": {"filled_shells": {"Nb 4d": {"electrons_per_atom": 4.1, "centre_eV": -2.68, "lower_mark_eV": null, "upper_mark_eV": -0.6}, "Te 5s": {"electrons_per_atom": 1.8, "centre_eV": -11.0, "lower_mark_eV": -12.1, "upper_mark_eV": -6.7}, "Te 5p": {"electrons_per_atom": 4.1, "centre_eV": -2.67, "lower_mark_eV": -4.8, "upper_mark_eV": -0.6}, "Se 4p": {"electrons_per_atom": 4.3, "centre_eV": -3.05, "lower_mark_eV": -4.9, "upper_mark_eV": -1.3}}, "states_at_the_fermi_level_per_eV_per_atom": 0.45, "mean_states_per_eV_per_atom_in_ranges_from_the_fermi_level": {"−1.5 to 0 eV": 0.63, "−0.3 to 0 eV": 0.4, "0 to 0.3 eV": 0.55, "0 to 1.5 eV": 0.25}, "shares_at_the_fermi_level_percent": {"Nb 4d": 69, "Te 5p": 15, "Se 4p": 11, "the rest": 5}, "states_at_the_fermi_level_per_eV_per_atom_of_its_element": {"Nb 4d": 0.92, "Te 5s": 0.005, "Te 5p": 0.3, "Se 4p": 0.11}}, "ground_state": {"method": "r²SCAN+rVV10", "program": "our DFT code", "energy_above_hull_meV_per_atom": 47, "magnetic_order": "antiferromagnetic", "kind_of_order_is_decided_in_this_method": false}, "notes_on_the_results": {"notes": ["Part of Nb 4d lies far down, among the s bands, which pull its lower mark down to −7.5 eV, so that isn't given as a value.", "Within 1.5 eV of the Fermi level the density of states, per eV and atom and averaged over about 0.1 eV, is highest (1.04) at −1.45 eV. Within 1.5 eV of the Fermi level it is lowest (0.067) at +1.00 eV.", "The remaining notes are on the crystal's structure and ground state.", "The magnetic order is undecided, since the lowest states are too close to rank with confidence."]}, "run_times": {"this_property": ["Our DFT code, r²SCAN+rVV10 single point with density of states (18 atoms, 432 k-points, 1,323-point k-mesh for the density of states, spin-polarised): 3.7 min on 16 vCPUs (AMD EPYC)."]}}